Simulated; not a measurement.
{"formula": "GaSb", "space_group": "F-43m", "property": "sound speeds, the Debye temperature, and rough estimates of the thermal conductivity", "method": {"name": "Christoffel's equation for sound, starting from the crystal as relaxed in rVV10", "program": "VASP 6.6.1", "run_in": "rVV10", "by_quantity": ["Debye temperature, longitudinal speed of sound, transverse speed of sound: rVV10, from the elastic constants"], "in_general": "The elastic constants, from strained cells in the ground state's own method, give the speeds and the Debye temperature. Cahill's model gives the conductivity of a glass, and Slack's formula a rough one for the crystal, with no scattering calculated and the anharmonicity guessed from Poisson's ratio. In our test on 51 measured crystals, with r²SCAN's elastic constants, Slack's was typically off by a factor of 2.6, either way. The ground state's own program gives the stresses. Our own scripts fit the elastic constants to them, and apply the published formulas."}, "values": {"longitudinal_sound_speed_of_a_polycrystal_in_km/s": 3.91, "shear_sound_speed_of_a_polycrystal_in_km/s": 2.28, "Debye_mean_of_the_sound_speeds_in_km/s": 2.51, "highest_sound_speed_in_any_direction_in_km/s": 4.15, "lowest_sound_speed_in_any_direction_in_km/s": 1.9, "acoustic_impedance_of_a_polycrystal_in_MRayl": 20.4, "Debye_temperature_from_the_elastic_constants_in_K": 239, "least_lattice_thermal_conductivity_at_300_K_by_Cahill's_model_in_W/(m_K)": 0.46, "lattice_thermal_conductivity_at_300_K_by_Slack's_formula_in_W/(m_K)": null}, "structure": {"cell": {"a": 6.249}, "sites": [["Ga", "4a", 0, 0, 0], ["Sb", "4c", 0.25, 0.25, 0.25]], "relaxed_in": "rVV10", "starting_structure": "a calculated one from the Materials Project"}, "notes_on_the_results": {"notes": ["Sound, from the elastic constants by VASP's rVV10: in a polycrystal 3.91 km/s lengthwise and 2.28 in shear, from a bulk modulus of 43.6 GPa, a shear modulus of 27.1 GPa and a density of 5.21 g/cm³. Its acoustic impedance is 20.4 MRayl.", "The three waves' speeds in km/s are 3.63, 2.58 and 2.58 along a. Over all directions they range from 1.90 to 4.15.", "Debye temperature: 239 K, from a mean speed of 2.51 km/s, which is over the single crystal's directions and weights the slowest waves most.", "Cahill's model gives 0.46 W/(m K) at 300 K for the conductivity that its lattice would have as a glass, which is roughly the least that it could have.", "In rVV10 it is a metal, whose electrons carry and scatter heat, so Slack's estimate is left out."]}, "run_times": {"this_calculation": ["The learned potential PET-OMat, finite-difference Hessian to precondition DFT's relaxation, 2 runs (2 atoms): 11 s each on 4 vCPUs (AMD EPYC).", "VASP, rVV10 relaxation in a fixed cell for the elastic constants, 2 runs (2 atoms, 19×19×19 k-mesh, 2 steps): 3.3 to 4.7 min each on 16 vCPUs (AMD EPYC).", "Together these used 2.2 vCPU-hours."]}}